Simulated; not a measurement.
{"formula": "SrNiAuP", "space_group": "P4/nmm", "property": "band gap", "method": {"name": "HSE06, without phonons or spin–orbit coupling, but for the values that name the coupling", "program": "dft", "known_error": "In our tests HSE06 closed several narrow gaps, of up to 0.3 eV, and an optical one of 0.75 eV. A zero can also be false where the real crystal has a lower symmetry."}, "values": {"band_gap_eV": 0.0, "band_gap_with_spin_orbit_eV": 0.0}, "structure": {"origin_choice": 2, "cell": {"a": 3.871, "c": 10.669}, "sites": [["Sr", "2c", 0.25, 0.25, 0.2514], ["Ni", "2a", 0.75, 0.25, 0], ["Au", "2b", 0.75, 0.25, 0.5], ["P", "2c", 0.25, 0.25, 0.892]], "relaxed_in": "r²SCAN", "starting_structure": "a calculated one from the Alexandria database"}, "ground_state": {"method": "r²SCAN", "program": "dft", "energy_above_hull_meV_per_atom": 73, "band_gap_eV": 0.0, "band_gap_with_spin_orbit_eV": 0.0, "magnetic_order": "none"}, "notes_on_the_results": {"notes": ["When HSE06 is made self-consistent with spin–orbit coupling, there is still no gap."]}, "run_times": {"this_property": ["HSE06 single point with band energies (8 atoms, 147 k-points, bands at 5 k-points): 28 s on 16 vCPUs (AMD EPYC).", "r²SCAN+SOC single point with band energies (8 atoms, 243 k-points, with a search for the band edges over many further k-points): 17 s on 16 vCPUs (AMD EPYC).", "HSE06+SOC single point with band energies (8 atoms, 147 k-points, bands at 3 k-points): 85 s on 32 vCPUs (AMD EPYC).", "Together these used 57 vCPU-minutes."]}}